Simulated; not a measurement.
{"series": "Selective deposition: SiH₂I₂ [diiodosilane] on each surface", "what_changes": "the surface", "about": "These values are gathered from the members' own records, and the series may have further members that aren't given here. A pair of members is compared in the methods that have both. The methods disagree on it if two put it in opposite orders, each by more than any stated margin, and it's otherwise too close to tell if one is within that margin. Signs are counted likewise. A percentage is null where the mean size is within the margin. Agreement between methods doesn't show that they're right.", "quantities": [{"quantity": "the whole molecule's adsorption energy, in eV", "methods_and_checks": ["Plane-wave PAW DFT on slabs in the DFT code. Learned potentials proposed the structures, r²SCAN+rVV10 converged them, and any other method is a single point on those. Energies have no zero-point terms. The fastest of the searched reactions is taken for each member, by transition-state theory at 250 °C and 10 Pa, so its sort can change along the series. No rate can exceed the gas's collisions with a site. A star marks what is bound to the surface, and an amorphous face is one small patch, whose sites may not be typical. A product can fall back until its by-product leaves, or until a further step uses it up, which is assumed to take a second. An H atom that splits off an arriving molecule on a metal is assumed not to return. This method's transition states missed our check against measurements: r²SCAN+rVV10 put 18 of 19, mostly of small molecules on silicon and metals, lower against the gas than experiments do, and was off by 0.38 eV on average (76% of their mean size, or 3.7 decades in a rate at 250 °C), and rev-vdW-DF2 by 0.30 eV (59%). A second check judged r²SCAN+rVV10's mean errors by pass marks that we fixed beforehand. Its measurements are mostly of small molecules, and its desorptions mostly of weakly bound ones, near 200 K. The 55 free-energy barriers to desorption from metals were 22% off, mostly too high, which passes, but is no better than guessing one value for all (rev-vdW-DF2 was 30% off, mostly too low, and misses). Without Au and Ag r²SCAN+rVV10's error is 32%, which would miss. The 31 on bare oxides and graphite were 18% off, which passes (rev-vdW-DF2 was 29% off, and misses). The 20 prefactors of desorption were 1.5 decades off, mostly too high, which only just passes, but is no better than guessing one value for all. The 16 free-energy barriers to a first reaction on metals were 26% off, mostly too low, which misses (rev-vdW-DF2 was 26% off, mostly too low, and misses). The 14 free-energy barriers to a layer's decomposition on metals were 51% off, mostly too high, which misses, and is no better than guessing one value for all (rev-vdW-DF2 was 50% off, and misses). The worst was four times too high, in a perfect layer that left its fragments no free site, and 3 more layers gave no value. The 10 chances that a precursor reacts at a collision were 4.2 decades off, too high in 8, which misses, and is no better than guessing one value for all (rev-vdW-DF2 was 4.0 decades off, too high in 8, and misses). About half of those references are our estimates from the dose that saturates a face, whereas the calculation is for its best site. The 12 chances that H₂ or CH₄ reacts at a collision with a metal were 1.6 decades off, too high in 12, which passes (rev-vdW-DF2 was 1.0 decades off, too high in 10, and passes). The 43 full layers' densities were 27% off, which misses. On metals the outcome was right for 42 of 43 molecules that react on heating, and 18 of 27 that leave whole, which misses. Another 5 of its slowest cases hadn't ended. No rate was checked for a precursor of Mo, Ru or Hf, on a native oxide, or for any precursor on a layer. These are calculated steps on ideal slabs, and no forecast of whether or where a film grows, even where the methods agree. A rule that we built on such steps called 22 of 50 published cases of selective deposition rightly (44%), where always saying “no selectivity” gets 25."], "members": [{"member": "Si(100)-(2×1), with one H on each dimer atom", "note": "Our H-terminated Si(100) is taken to keep all its H, but a dimer's loss of H₂ costs only 2.2 eV on average in r²SCAN+rVV10. So a hot face has some bare dimers, whose reactions are left out, and can outweigh those that are given.", "r²SCAN+rVV10": -0.37, "rev-vdW-DF2": -0.38, "optB88-vdW": -0.51, "HSE06-D3(BJ)": -0.62, "ωB97M-V": -0.5}, {"member": "amorphous SiO₂ with 4.1 OH per nm²", "r²SCAN+rVV10": -0.7, "rev-vdW-DF2": -0.68, "optB88-vdW": -0.9, "HSE06-D3(BJ)": -0.96, "ωB97M-V": -0.75}, {"member": "amorphous Si₃N₄ with 4.3 NH₂ and 4.3 NH per nm²", "note": "The bound molecule has a bond far longer than in the gas (Si–I, by 21%), so it's only loosely called whole.", "r²SCAN+rVV10": -1.04, "optB88-vdW": -1.05, "HSE06-D3(BJ)": -1.35, "ωB97M-V": -1.14}, {"member": "bare Cu(111)", "note": "The bound molecule has a bond far longer than in the gas (Si–I, by 22%), so it's only loosely called whole.", "r²SCAN+rVV10": -2.56, "rev-vdW-DF2": -2.02, "optB88-vdW": -1.96}, {"member": "bare TiN(100)", "r²SCAN+rVV10": -2.58, "rev-vdW-DF2": -2.19, "optB88-vdW": -2.39}, {"member": "bare W(110)", "note": "The search for poses also met a reacted state (SiH₂I₂ → SiH* + H* + I* + I*) at about -6.7 eV in r²SCAN+rVV10, below the bound molecule and every product on the surface that is given. No path to it is given, so the molecule may be held more firmly than these values and rates suggest.", "r²SCAN+rVV10": -3.79, "rev-vdW-DF2": -3.33, "optB88-vdW": -3.11}, {"member": "methylated amorphous SiO₂ (a model of SiOCH), with 2.8 Si–CH₃ and 1.4 OH per nm²", "r²SCAN+rVV10": -0.56, "rev-vdW-DF2": -0.56, "optB88-vdW": -0.78, "HSE06-D3(BJ)": -0.85, "ωB97M-V": -0.65}]}, {"quantity": "the energy of the fastest reaction's top, from the reactants, in eV", "methods_and_checks": ["Plane-wave PAW DFT on slabs in the DFT code. Learned potentials proposed the structures, r²SCAN+rVV10 converged them, and any other method is a single point on those. Energies have no zero-point terms. The fastest of the searched reactions is taken for each member, by transition-state theory at 250 °C and 10 Pa, so its sort can change along the series. No rate can exceed the gas's collisions with a site. A star marks what is bound to the surface, and an amorphous face is one small patch, whose sites may not be typical. A product can fall back until its by-product leaves, or until a further step uses it up, which is assumed to take a second. An H atom that splits off an arriving molecule on a metal is assumed not to return. This method's transition states missed our check against measurements: r²SCAN+rVV10 put 18 of 19, mostly of small molecules on silicon and metals, lower against the gas than experiments do, and was off by 0.38 eV on average (76% of their mean size, or 3.7 decades in a rate at 250 °C), and rev-vdW-DF2 by 0.30 eV (59%). A second check judged r²SCAN+rVV10's mean errors by pass marks that we fixed beforehand. Its measurements are mostly of small molecules, and its desorptions mostly of weakly bound ones, near 200 K. The 55 free-energy barriers to desorption from metals were 22% off, mostly too high, which passes, but is no better than guessing one value for all (rev-vdW-DF2 was 30% off, mostly too low, and misses). Without Au and Ag r²SCAN+rVV10's error is 32%, which would miss. The 31 on bare oxides and graphite were 18% off, which passes (rev-vdW-DF2 was 29% off, and misses). The 20 prefactors of desorption were 1.5 decades off, mostly too high, which only just passes, but is no better than guessing one value for all. The 16 free-energy barriers to a first reaction on metals were 26% off, mostly too low, which misses (rev-vdW-DF2 was 26% off, mostly too low, and misses). The 14 free-energy barriers to a layer's decomposition on metals were 51% off, mostly too high, which misses, and is no better than guessing one value for all (rev-vdW-DF2 was 50% off, and misses). The worst was four times too high, in a perfect layer that left its fragments no free site, and 3 more layers gave no value. The 10 chances that a precursor reacts at a collision were 4.2 decades off, too high in 8, which misses, and is no better than guessing one value for all (rev-vdW-DF2 was 4.0 decades off, too high in 8, and misses). About half of those references are our estimates from the dose that saturates a face, whereas the calculation is for its best site. The 12 chances that H₂ or CH₄ reacts at a collision with a metal were 1.6 decades off, too high in 12, which passes (rev-vdW-DF2 was 1.0 decades off, too high in 10, and passes). The 43 full layers' densities were 27% off, which misses. On metals the outcome was right for 42 of 43 molecules that react on heating, and 18 of 27 that leave whole, which misses. Another 5 of its slowest cases hadn't ended. No rate was checked for a precursor of Mo, Ru or Hf, on a native oxide, or for any precursor on a layer. These are calculated steps on ideal slabs, and no forecast of whether or where a film grows, even where the methods agree. A rule that we built on such steps called 22 of 50 published cases of selective deposition rightly (44%), where always saying “no selectivity” gets 25."], "members": [{"member": "Si(100)-(2×1), with one H on each dimer atom", "note": "Si–H* + SiH₂I₂ → Si–I* + SiH₃I. Our H-terminated Si(100) is taken to keep all its H, but a dimer's loss of H₂ costs only 2.2 eV on average in r²SCAN+rVV10. So a hot face has some bare dimers, whose reactions are left out, and can outweigh those that are given.", "r²SCAN+rVV10": 1.05, "rev-vdW-DF2": 0.93, "optB88-vdW": 0.84, "HSE06-D3(BJ)": 0.74, "ωB97M-V": 1.06}, {"member": "amorphous SiO₂ with 4.1 OH per nm²", "note": "O–H* + SiH₂I₂ → O–SiH₂I* + HI.", "r²SCAN+rVV10": 0.17, "rev-vdW-DF2": 0.25, "optB88-vdW": 0.14, "HSE06-D3(BJ)": 0.09, "ωB97M-V": 0.23}, {"member": "amorphous Si₃N₄ with 4.3 NH₂ and 4.3 NH per nm²", "note": "N–H* + SiH₂I₂ → N–SiH₂I* + HI. At its path's end the HI has given its proton to another atom, so its desorption energy includes its forming again. In r²SCAN+rVV10 its products lie 0.33 eV above that top, which can matter more to its rate. The bound molecule has a bond far longer than in the gas (Si–I, by 21%), so it's only loosely called whole.", "r²SCAN+rVV10": -0.6, "rev-vdW-DF2": -0.53, "optB88-vdW": -0.66, "HSE06-D3(BJ)": -0.91, "ωB97M-V": -0.63}, {"member": "bare Cu(111)", "note": "SiH₂I₂ → SiH₂I* + I*. A path with no barrier was found. The bound molecule has a bond far longer than in the gas (Si–I, by 22%), so it's only loosely called whole."}, {"member": "bare TiN(100)", "note": "SiH₂I₂ → SiH₂I* + I*. A path with no barrier was found."}, {"member": "bare W(110)", "note": "SiH₂I₂ → SiHI* + H* + I*, in which further bonds part too. A path with no barrier was found. Bonds other than its own changed too, and the energies include that. The search for poses also met a reacted state (SiH₂I₂ → SiH* + H* + I* + I*) at about -6.7 eV in r²SCAN+rVV10, below the bound molecule and every product on the surface that is given. No path to it is given, so the molecule may be held more firmly than these values and rates suggest."}, {"member": "methylated amorphous SiO₂ (a model of SiOCH), with 2.8 Si–CH₃ and 1.4 OH per nm²", "note": "O–H* + SiH₂I₂ → O–SiH₂I* + HI.", "r²SCAN+rVV10": 0.27, "rev-vdW-DF2": 0.33, "optB88-vdW": 0.16, "HSE06-D3(BJ)": 0.09, "ωB97M-V": 0.26}], "agreement": {"margin": 0.03, "all methods": {"on_each_member's_sign": {"agree": 4, "disagree": 0}, "on_each_pair's_order": {"agree": 5, "disagree": 0, "too_close_to_tell": 1}}, "rev-vdW-DF2 against r²SCAN+rVV10": {"on_each_member's_sign": {"agree": 4, "disagree": 0}, "on_each_pair's_order": {"agree": 6, "disagree": 0}, "mean_difference": 0.0225, "mean_absolute_difference_as_percent_of_the_mean_size": 15.8, "mean_absolute_difference_in_changes_between_members_as_percent_of_their_mean_size": 12.1}, "optB88-vdW against r²SCAN+rVV10": {"on_each_member's_sign": {"agree": 4, "disagree": 0}, "on_each_pair's_order": {"agree": 5, "disagree": 0, "too_close_to_tell": 1}, "mean_difference": -0.103, "mean_absolute_difference_as_percent_of_the_mean_size": 19.6, "mean_absolute_difference_in_changes_between_members_as_percent_of_their_mean_size": 11.7}, "HSE06-D3(BJ) against r²SCAN+rVV10": {"on_each_member's_sign": {"agree": 4, "disagree": 0}, "on_each_pair's_order": {"agree": 5, "disagree": 0, "too_close_to_tell": 1}, "mean_difference": -0.22, "mean_absolute_difference_as_percent_of_the_mean_size": 42.1, "mean_absolute_difference_in_changes_between_members_as_percent_of_their_mean_size": 16.2}, "ωB97M-V against r²SCAN+rVV10": {"on_each_member's_sign": {"agree": 4, "disagree": 0}, "on_each_pair's_order": {"agree": 5, "disagree": 0, "too_close_to_tell": 1}, "mean_difference": 0.0075, "mean_absolute_difference_as_percent_of_the_mean_size": 5.3, "mean_absolute_difference_in_changes_between_members_as_percent_of_their_mean_size": 5.7}}}, {"quantity": "the fastest reaction's barrier from the bound molecule, in eV", "methods_and_checks": ["Plane-wave PAW DFT on slabs in the DFT code. Learned potentials proposed the structures, r²SCAN+rVV10 converged them, and any other method is a single point on those. Energies have no zero-point terms. The fastest of the searched reactions is taken for each member, by transition-state theory at 250 °C and 10 Pa, so its sort can change along the series. No rate can exceed the gas's collisions with a site. A star marks what is bound to the surface, and an amorphous face is one small patch, whose sites may not be typical. A product can fall back until its by-product leaves, or until a further step uses it up, which is assumed to take a second. An H atom that splits off an arriving molecule on a metal is assumed not to return. This method's transition states missed our check against measurements: r²SCAN+rVV10 put 18 of 19, mostly of small molecules on silicon and metals, lower against the gas than experiments do, and was off by 0.38 eV on average (76% of their mean size, or 3.7 decades in a rate at 250 °C), and rev-vdW-DF2 by 0.30 eV (59%). A second check judged r²SCAN+rVV10's mean errors by pass marks that we fixed beforehand. Its measurements are mostly of small molecules, and its desorptions mostly of weakly bound ones, near 200 K. The 55 free-energy barriers to desorption from metals were 22% off, mostly too high, which passes, but is no better than guessing one value for all (rev-vdW-DF2 was 30% off, mostly too low, and misses). Without Au and Ag r²SCAN+rVV10's error is 32%, which would miss. The 31 on bare oxides and graphite were 18% off, which passes (rev-vdW-DF2 was 29% off, and misses). The 20 prefactors of desorption were 1.5 decades off, mostly too high, which only just passes, but is no better than guessing one value for all. The 16 free-energy barriers to a first reaction on metals were 26% off, mostly too low, which misses (rev-vdW-DF2 was 26% off, mostly too low, and misses). The 14 free-energy barriers to a layer's decomposition on metals were 51% off, mostly too high, which misses, and is no better than guessing one value for all (rev-vdW-DF2 was 50% off, and misses). The worst was four times too high, in a perfect layer that left its fragments no free site, and 3 more layers gave no value. The 10 chances that a precursor reacts at a collision were 4.2 decades off, too high in 8, which misses, and is no better than guessing one value for all (rev-vdW-DF2 was 4.0 decades off, too high in 8, and misses). About half of those references are our estimates from the dose that saturates a face, whereas the calculation is for its best site. The 12 chances that H₂ or CH₄ reacts at a collision with a metal were 1.6 decades off, too high in 12, which passes (rev-vdW-DF2 was 1.0 decades off, too high in 10, and passes). The 43 full layers' densities were 27% off, which misses. On metals the outcome was right for 42 of 43 molecules that react on heating, and 18 of 27 that leave whole, which misses. Another 5 of its slowest cases hadn't ended. No rate was checked for a precursor of Mo, Ru or Hf, on a native oxide, or for any precursor on a layer. These are calculated steps on ideal slabs, and no forecast of whether or where a film grows, even where the methods agree. A rule that we built on such steps called 22 of 50 published cases of selective deposition rightly (44%), where always saying “no selectivity” gets 25."], "members": [{"member": "Si(100)-(2×1), with one H on each dimer atom", "note": "Si–H* + SiH₂I₂ → Si–I* + SiH₃I. Our H-terminated Si(100) is taken to keep all its H, but a dimer's loss of H₂ costs only 2.2 eV on average in r²SCAN+rVV10. So a hot face has some bare dimers, whose reactions are left out, and can outweigh those that are given.", "r²SCAN+rVV10": 1.42, "rev-vdW-DF2": 1.31, "optB88-vdW": 1.34, "HSE06-D3(BJ)": 1.36, "ωB97M-V": 1.56}, {"member": "amorphous SiO₂ with 4.1 OH per nm²", "note": "O–H* + SiH₂I₂ → O–SiH₂I* + HI.", "r²SCAN+rVV10": 0.87, "rev-vdW-DF2": 0.93, "optB88-vdW": 1.04, "HSE06-D3(BJ)": 1.05, "ωB97M-V": 0.98}, {"member": "amorphous Si₃N₄ with 4.3 NH₂ and 4.3 NH per nm²", "note": "N–H* + SiH₂I₂ → N–SiH₂I* + HI. At its path's end the HI has given its proton to another atom, so its desorption energy includes its forming again. In r²SCAN+rVV10 its products lie 0.33 eV above that top, which can matter more to its rate. The bound molecule has a bond far longer than in the gas (Si–I, by 21%), so it's only loosely called whole.", "r²SCAN+rVV10": 0.44, "rev-vdW-DF2": 0.4, "optB88-vdW": 0.4, "HSE06-D3(BJ)": 0.44, "ωB97M-V": 0.51}, {"member": "methylated amorphous SiO₂ (a model of SiOCH), with 2.8 Si–CH₃ and 1.4 OH per nm²", "note": "O–H* + SiH₂I₂ → O–SiH₂I* + HI.", "r²SCAN+rVV10": 0.83, "rev-vdW-DF2": 0.89, "optB88-vdW": 0.94, "HSE06-D3(BJ)": 0.94}]}, {"quantity": "the fastest reaction's effective free-energy barrier G at 250 °C and 10 Pa, in eV, such that its rate for a site is (kT/h) exp(−G/kT)", "methods_and_checks": ["Plane-wave PAW DFT on slabs in the DFT code. Learned potentials proposed the structures, r²SCAN+rVV10 converged them, and any other method is a single point on those. Energies have no zero-point terms. The fastest of the searched reactions is taken for each member, by transition-state theory at 250 °C and 10 Pa, so its sort can change along the series. No rate can exceed the gas's collisions with a site. A star marks what is bound to the surface, and an amorphous face is one small patch, whose sites may not be typical. A product can fall back until its by-product leaves, or until a further step uses it up, which is assumed to take a second. An H atom that splits off an arriving molecule on a metal is assumed not to return. This method's transition states missed our check against measurements: r²SCAN+rVV10 put 18 of 19, mostly of small molecules on silicon and metals, lower against the gas than experiments do, and was off by 0.38 eV on average (76% of their mean size, or 3.7 decades in a rate at 250 °C), and rev-vdW-DF2 by 0.30 eV (59%). A second check judged r²SCAN+rVV10's mean errors by pass marks that we fixed beforehand. Its measurements are mostly of small molecules, and its desorptions mostly of weakly bound ones, near 200 K. The 55 free-energy barriers to desorption from metals were 22% off, mostly too high, which passes, but is no better than guessing one value for all (rev-vdW-DF2 was 30% off, mostly too low, and misses). Without Au and Ag r²SCAN+rVV10's error is 32%, which would miss. The 31 on bare oxides and graphite were 18% off, which passes (rev-vdW-DF2 was 29% off, and misses). The 20 prefactors of desorption were 1.5 decades off, mostly too high, which only just passes, but is no better than guessing one value for all. The 16 free-energy barriers to a first reaction on metals were 26% off, mostly too low, which misses (rev-vdW-DF2 was 26% off, mostly too low, and misses). The 14 free-energy barriers to a layer's decomposition on metals were 51% off, mostly too high, which misses, and is no better than guessing one value for all (rev-vdW-DF2 was 50% off, and misses). The worst was four times too high, in a perfect layer that left its fragments no free site, and 3 more layers gave no value. The 10 chances that a precursor reacts at a collision were 4.2 decades off, too high in 8, which misses, and is no better than guessing one value for all (rev-vdW-DF2 was 4.0 decades off, too high in 8, and misses). About half of those references are our estimates from the dose that saturates a face, whereas the calculation is for its best site. The 12 chances that H₂ or CH₄ reacts at a collision with a metal were 1.6 decades off, too high in 12, which passes (rev-vdW-DF2 was 1.0 decades off, too high in 10, and passes). The 43 full layers' densities were 27% off, which misses. On metals the outcome was right for 42 of 43 molecules that react on heating, and 18 of 27 that leave whole, which misses. Another 5 of its slowest cases hadn't ended. No rate was checked for a precursor of Mo, Ru or Hf, on a native oxide, or for any precursor on a layer. These are calculated steps on ideal slabs, and no forecast of whether or where a film grows, even where the methods agree. A rule that we built on such steps called 22 of 50 published cases of selective deposition rightly (44%), where always saying “no selectivity” gets 25."], "members": [{"member": "Si(100)-(2×1), with one H on each dimer atom", "note": "Si–H* + SiH₂I₂ → Si–I* + SiH₃I. In r²SCAN+rVV10 that rate is 10^-10.6 s⁻¹. Our H-terminated Si(100) is taken to keep all its H, but a dimer's loss of H₂ costs only 2.2 eV on average in r²SCAN+rVV10. So a hot face has some bare dimers, whose reactions are left out, and can outweigh those that are given.", "r²SCAN+rVV10": 2.46, "rev-vdW-DF2": 2.34, "optB88-vdW": 2.25, "HSE06-D3(BJ)": 2.15, "ωB97M-V": 2.47}, {"member": "amorphous SiO₂ with 4.1 OH per nm²", "note": "O–H* + SiH₂I₂ → O–SiH₂I* + HI. In r²SCAN+rVV10 that rate is 10^-3.3 s⁻¹.", "r²SCAN+rVV10": 1.69, "rev-vdW-DF2": 1.77, "optB88-vdW": 1.66, "HSE06-D3(BJ)": 1.61, "ωB97M-V": 1.75}, {"member": "amorphous Si₃N₄ with 4.3 NH₂ and 4.3 NH per nm²", "note": "N–H* + SiH₂I₂ → N–SiH₂I* + HI. At its path's end the HI has given its proton to another atom, so its desorption energy includes its forming again. In r²SCAN+rVV10 its products lie 0.33 eV above that top, which can matter more to its rate. In r²SCAN+rVV10 that rate is 10^2.6 s⁻¹. The bound molecule has a bond far longer than in the gas (Si–I, by 21%), so it's only loosely called whole.", "r²SCAN+rVV10": 1.09, "rev-vdW-DF2": 1.16, "optB88-vdW": 1.03, "HSE06-D3(BJ)": 0.93, "ωB97M-V": 1.06}, {"member": "bare Cu(111)", "note": "SiH₂I₂ → SiH₂I* + I*. A path with no barrier was found. In r²SCAN+rVV10 that rate is 10^4.1 s⁻¹. Even unreacted, the molecule stays bound for over a second. The bound molecule has a bond far longer than in the gas (Si–I, by 22%), so it's only loosely called whole."}, {"member": "bare TiN(100)", "note": "SiH₂I₂ → SiH₂I* + I*. A path with no barrier was found. No value is given, since a reaction is crossed far faster than any lasts, so that the rate would rest on what happens next. Even unreacted, the molecule stays bound for over a second."}, {"member": "bare W(110)", "note": "SiH₂I₂ → SiHI* + H* + I*, in which further bonds part too. A path with no barrier was found. Bonds other than its own changed too, and the energies include that. In r²SCAN+rVV10 that rate is 10^4.1 s⁻¹. Even unreacted, the molecule stays bound for over a second. The search for poses also met a reacted state (SiH₂I₂ → SiH* + H* + I* + I*) at about -6.7 eV in r²SCAN+rVV10, below the bound molecule and every product on the surface that is given. No path to it is given, so the molecule may be held more firmly than these values and rates suggest."}, {"member": "methylated amorphous SiO₂ (a model of SiOCH), with 2.8 Si–CH₃ and 1.4 OH per nm²", "note": "O–H* + SiH₂I₂ → O–SiH₂I* + HI. In r²SCAN+rVV10 that rate is 10^-5.2 s⁻¹.", "r²SCAN+rVV10": 1.9, "rev-vdW-DF2": 1.96, "optB88-vdW": 1.79, "HSE06-D3(BJ)": 1.72, "ωB97M-V": 1.89}]}]}